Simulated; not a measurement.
{"formula": "Tl3CeY2S6", "space_group": "C2/m", "property": "band gap", "method": {"name": "HSE06, without phonons or spin–orbit coupling", "program": "dft", "known_error": "We have no test on such magnets, and in our tests on 44 magnetic insulators of 3d metals HSE06 missed the measured gap by 0.7 eV on average."}, "notes": ["The least direct gap is taken within one spin.", "Spin–orbit coupling, which is left out, may narrow this gap.", "In our tests on 202 insulators with thallium, it took 0.15 eV off the gap in the median, and up to 1.0.", "HSE06 with spin–orbit coupling isn't set up here for magnets.", "Coordinates of k are in the reciprocal axes of the conventional cell.", "The remaining notes are on the crystal's structure and ground state.", "r²SCAN leaves the 4f electron of trivalent Ce at the Fermi level, which can make an insulator a metal. A partly filled 4f shell has several states in r²SCAN, and a calculation can end in one that is up to 0.1 eV per atom above the lowest.", "r²SCAN+rVV10 can choose the wrong magnetic order, or give one to a crystal that really has none."], "caution": "The crystal's structure or ground state is in some doubt; see the notes after the results.", "structure": {"cell": {"a": 7.038, "b": 12.184, "c": 7.791, "beta": 107.51}, "sites": [["Tl", "2a", 0, 0, 0], ["Tl", "4g", 0, 0.335, 0], ["Ce", "2d", 0, 0.5, 0.5], ["Y", "4h", 0, 0.1667, 0.5], ["S", "4i", 0.2234, 0, 0.7004], ["S", "8j", 0.2394, 0.3282, 0.703]], "relaxed_in": "r²SCAN+rVV10", "starting_structure": "a calculated one from the Alexandria database"}, "values": {"band_gap_eV": 2.28, "gap_type": "between opposite spins", "valence_top_at": "zone-boundary point k = (0, 0, 0.5)", "conduction_bottom_at": "zone-boundary point k = (0, 1, 0)", "least_direct_gap_eV": 2.66, "least_direct_gap_at": "zone-boundary point k = (0, 0, 0.5)", "band_gap_with_spin_orbit_eV": null}, "ground_state": {"method": "r²SCAN+rVV10", "program": "dft", "energy_above_hull_meV_per_atom": 3, "band_gap_eV": 0.86, "magnetic_order": "ferromagnetic", "kind_of_order_is_decided_in_this_method": false}, "notes_on_the_results": {"notes": ["The valence top is in the minority spin, and the conduction bottom in the other.", "The remaining notes are on the crystal's structure and ground state.", "The magnetic order is undecided, since the lowest states are too close to rank with confidence."]}, "run_times": {"this_property": ["HSE06 single point with band energies (12 atoms, 3×3×3 k-mesh, bands at 6 k-points, spin-polarised): 3.8 min on 16 vCPUs (Intel Xeon)."]}}